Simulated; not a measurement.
{"formula": "La2Hf2O7", "space_group": "Fd-3m", "property": "effective masses", "method": {"name": "r²SCAN without spin–orbit coupling or phonons, as the bare bands' conductivity masses, averaged over each edge's carriers at 300 K", "program": "The DFT code and BoltzTraP2 26.3.1", "known_error": "We have no test on bands as narrow as its electrons', whose masses depend strongly on the functional, and whose real carriers often hop as small polarons, while in our tests the holes' masses of nine semiconductors were 13% off HSE06's."}, "notes": ["The distance to the next band is the least at one k-point, among the states within 0.1 eV of the edge.", "Spin–orbit coupling splits a degenerate valence top, and in our tests on nine cubic crystals made the holes' density-of-states mass 1.8 times lighter.", "Coordinates of k are in the reciprocal axes of the conventional cell.", "The remaining notes are on the crystal's structure and ground state.", "The gap in r²SCAN is typically 20 to 30% too narrow, by our tests."], "caution": "Some of these results are doubtful; see the notes after them.", "structure": {"origin_choice": 2, "cell": {"a": 10.774}, "sites": [["La", "16c", 0, 0, 0], ["Hf", "16d", 0.5, 0.5, 0.5], ["O", "8a", 0.125, 0.125, 0.125], ["O", "48f", 0.4201, 0.125, 0.125]], "relaxed_in": "r²SCAN", "starting_structure": "a calculated one from the Materials Project"}, "values": {"electron_mass_mₑ": 4.4, "electron_density_of_states_mass_mₑ": 12, "effective_density_of_conduction_states_at_300_K_per_cm3": 9.9e+20, "conduction_bottom_at": "near k = (0.89, 0, 0)", "distance_to_the_next_conduction_band_eV": 0.0, "hole_mass_mₑ": 1.5, "hole_density_of_states_mass_mₑ": 3.1, "effective_density_of_valence_states_at_300_K_per_cm3": 1.4e+20, "valence_top_at": "Γ", "distance_to_the_next_valence_band_eV": 0.0}, "ground_state": {"method": "r²SCAN", "program": "dft", "energy_above_hull_meV_per_atom": 0, "magnetic_order": "none"}, "notes_on_the_results": {"notes": ["Three bands meet at the valence top.", "HSE06 puts the conduction bottom at Γ, so the electrons' masses may differ from these.", "The remaining notes are on the crystal's structure and ground state.", "Learned potentials relaxed some other structures of this formula and put them higher, and DFT didn't calculate them, so one may still be lower."]}, "run_times": {"this_property": ["r²SCAN single point with band energies, 3 runs (22 atoms, 3×3×3 k-mesh): from 8 s (bands at 1 k-point) to 20 s (bands at 16 k-points) on 4 vCPUs, summing to 46 s.", "r²SCAN single point with band energies, 4 runs (22 atoms, 3×3×3 k-mesh): from 10 s (bands at 88 k-points) to 55 s (bands at 320 k-points) on 16 vCPUs, summing to 2.0 min.", "BoltzTraP2, band interpolation and Boltzmann transport (22 atoms, 11 bands, 288 irreducible k-points): 14 s on 4 vCPUs (AMD EPYC).", "Together these used 35 vCPU-minutes."]}}